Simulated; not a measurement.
{"material": "amorphous Zr₅₀Si₂₂Hf₂₀La₈ oxide", "family": "amorphous high-κ oxides", "design": {"base": "Zr", "second": "Hf", "second_percent": 20, "third": "Si", "third_percent": 22, "fourth": "La", "fourth_percent": 8, "nitrogen": 0}, "nominal_atomic_percent": {"Hf": 6.76, "La": 2.7, "O": 66.22, "Si": 7.43, "Zr": 16.89}, "method": "One cell of this glass, which learned potentials quenched from the melt and DFT then relaxed. One cell's values scatter about the glass's. Springs kept the hot anions from pairing. So fast a quench leaves more disorder than a real glass has, and the composition may really crystallise or unmix. VASP then calculated the cells in r²SCAN+rVV10 at one k-point, without spin. A cell counts as relaxed if no force is over 0.15 eV/Å. A learned potential proposes how the ions follow a strain or a field, and directions in which it slides are pinned. That can leave one cell's modulus a fifth too high. The moduli are Voigt's averages, an upper bound. Neighbours are counted within 1.32 times the cation's usual distance to its three nearest anions, and their means are over the cations. The mean bond length averages each kind of bond's median. The formation energy is from the elements' crystals and molecules, whose runs had their own cutoff and k-meshes, with no correction. The electrons' responses are plain r²SCAN's. The spectrum is of independent electrons on a finer mesh, with the empty bands raised by HSE06's shift. Tauc's line is fitted where α is 30,000 to 200,000 per cm, and no gap is given where it ends well below the cells' lowest transitions. The index is at 633 nm, from ε∞ in a finite field, with that spectrum's dispersion.", "check_against_measurements": {"summary": "Against measurements on dense films and bulk glasses of oxides and oxynitrides, this method's mean error, and its root-mean-square error in a change, were: density 1% low and 5% (45 cases); Young's modulus 18% low and 21% (29 cases); index 1% high and 3% (34 cases); dielectric constant κ 3% low and 37% (76 cases); Tauc gap 13% low and 23% (31 cases, and 1 with no value). Over amorphous materials of all sorts, they were 1% high and 2% for 50 bond lengths, and 1% high and 13% for 53 coordination numbers. No formation energy or thermal conductivity was compared.", "properties": {"density": {"bar": "met", "least_change_taken_as_resolved": "12%"}, "Young's modulus": {"bar": "missed, with an error in a change of 21% (23% among films), against a bar of 11% and 64% for predicting no change", "least_change_taken_as_resolved": "26%"}, "refractive index": {"bar": "missed, with an error in a change of 4.1% among films, against a bar of 3.5% and 19% for predicting no change", "least_change_taken_as_resolved": "7%"}, "dielectric constant κ": {"bar": "missed, with an error in a change of 37% (45% among films), against a bar of 15% and 90% for predicting no change", "least_change_taken_as_resolved": "57%"}, "Tauc gap": {"bar": "missed, with an error in a change of 23%, against a bar of 9% and 39% for predicting no change", "least_change_taken_as_resolved": "26%"}, "mean bond length": {"bar": "missed, with an error in a change of 2.7% among films, against a bar of 2% and 22% for predicting no change", "least_change_taken_as_resolved": "4%"}, "mean coordination number": {"bar": "missed, with an error in a change of 13% (15% among films), against a bar of 10% and 69% for predicting no change", "least_change_taken_as_resolved": "17%"}}}, "known_limit": "In the comparison with measurements, five of nine films with much La or Zr had a calculated κ of 1.6 to 1.8 times the measured one, though two of LaLuO₃ had a third too little. So a rise in κ that comes from adding either may not be real.", "atoms_in_the_cell": {"Hf": 6, "La": 4, "O": 66, "Si": 7, "Zr": 17}, "density_g_per_cm3": 5.87, "youngs_modulus_gpa": 101.479, "mean_coordination": 6.324, "mean_bond_length_angstrom": 2.12, "formation_energy_ev_per_atom": -3.548, "static_dielectric_constant": 20.198, "refractive_index": 2.051, "tauc_gap_ev": 5.318, "bulk_modulus_gpa": 98.522, "shear_modulus_gpa": 38.198, "electronic_dielectric_constant": 4.084, "hse06_gap_between_levels_at_gamma_ev": 5.147, "failures": [], "structure_from_the_learned_potential": {"cubic_cell_side_angstrom": 10.784, "positions_angstrom": {"Hf": [[6.974, 1.483, 10.508], [9.137, 7.097, 5.786], [2.047, 0.644, 1.217], [4.521, 2.853, 1.419], [6.68, 9.172, 4.927], [5.944, 7.249, 7.708]], "La": [[10.655, 10.423, 4.244], [0.593, 3.996, 10.456], [1.65, 8.315, 7.903], [6.551, 5.279, 0.253]], "O": [[4.792, 6.407, 3.164], [6.965, 2.899, 4.481], [10.31, 3.363, 8.288], [4.154, 0.176, 7.463], [0.414, 1.362, 2.1], [9.431, 5.322, 10.005], [9.675, 3.514, 5.229], [7.731, 5.268, 4.829], [4.735, 5.829, 8.924], [2.501, 4.724, 9.156], [2.54, 10.783, 9.728], [4.313, 9.1, 3.95], [9.749, 6.758, 3.921], [7.159, 7.507, 6.02], [9.611, 8.402, 7.482], [3.258, 1.689, 2.562], [2.871, 2.257, 0.134], [2.569, 7.82, 2.163], [6.971, 9.131, 3.0], [3.81, 9.903, 1.33], [10.022, 7.209, 1.467], [5.505, 0.242, 9.459], [3.896, 1.336, 5.164], [4.528, 3.769, 5.296], [5.241, 2.676, 10.269], [6.176, 4.061, 2.095], [5.382, 5.801, 6.44], [1.442, 5.692, 1.041], [5.985, 1.472, 1.642], [2.815, 6.484, 6.87], [7.279, 6.328, 8.9], [0.823, 9.722, 0.735], [9.084, 1.306, 3.709], [2.144, 6.136, 4.312], [6.367, 0.377, 4.551], [8.495, 0.556, 9.369], [8.994, 8.779, 10.388], [2.105, 10.199, 3.223], [1.857, 4.23, 6.108], [3.927, 4.05, 2.994], [6.195, 7.671, 0.419], [6.919, 10.145, 0.634], [0.417, 7.256, 9.511], [9.18, 9.942, 2.093], [7.517, 3.339, 6.83], [9.127, 5.815, 7.299], [0.441, 6.813, 6.205], [0.1, 10.279, 8.692], [0.44, 1.398, 10.367], [7.804, 6.379, 2.104], [8.682, 9.409, 5.317], [1.723, 9.697, 6.007], [5.179, 9.126, 6.392], [9.686, 4.509, 2.26], [9.914, 0.884, 6.548], [4.763, 8.741, 8.76], [1.719, 1.707, 8.005], [4.627, 2.811, 7.633], [1.0, 1.872, 4.774], [7.042, 9.139, 8.151], [1.425, 3.859, 3.09], [8.551, 1.451, 1.04], [6.686, 0.484, 7.14], [7.615, 3.316, 9.925], [2.922, 7.307, 10.199], [4.041, 5.098, 0.578]], "Si": [[3.266, 9.177, 2.723], [8.059, 3.776, 5.337], [9.378, 6.087, 2.506], [1.158, 0.629, 9.107], [1.695, 5.902, 5.813], [5.593, 10.099, 7.874], [3.454, 5.779, 9.977]], "Zr": [[2.875, 5.74, 2.537], [7.964, 8.357, 1.391], [7.514, 0.514, 2.698], [9.213, 7.193, 9.091], [9.748, 10.739, 0.233], [5.788, 1.932, 5.909], [8.534, 4.238, 8.432], [1.076, 7.667, 0.592], [3.522, 10.215, 5.524], [0.259, 2.49, 6.615], [3.948, 4.707, 7.178], [8.792, 10.322, 7.631], [10.456, 2.876, 3.242], [5.767, 4.938, 3.895], [3.892, 1.641, 9.087], [5.199, 9.273, 10.72], [2.823, 2.869, 4.248]]}}, "structure_relaxed_by_dft": {"cubic_cell_side_angstrom": 10.781, "positions_angstrom": {"Hf": [[6.983, 1.49, 10.515], [9.14, 7.105, 5.78], [2.057, 0.636, 1.22], [4.523, 2.85, 1.425], [6.683, 9.164, 4.933], [5.924, 7.245, 7.696]], "La": [[10.649, 10.424, 4.264], [0.568, 3.996, 10.438], [1.649, 8.312, 7.918], [6.548, 5.276, 0.252]], "O": [[4.785, 6.415, 3.152], [6.95, 2.897, 4.467], [10.281, 3.365, 8.278], [4.169, 0.185, 7.45], [0.408, 1.351, 2.083], [9.408, 5.334, 9.998], [9.67, 3.514, 5.215], [7.722, 5.273, 4.824], [4.733, 5.828, 8.916], [2.507, 4.697, 9.149], [2.543, 10.78, 9.717], [4.324, 9.089, 3.955], [9.77, 6.716, 3.925], [7.162, 7.506, 6.037], [9.615, 8.41, 7.484], [3.256, 1.687, 2.568], [2.88, 2.247, 0.141], [2.566, 7.81, 2.162], [6.977, 9.122, 3.008], [3.814, 9.896, 1.333], [10.016, 7.209, 1.466], [5.511, 0.248, 9.456], [3.897, 1.333, 5.159], [4.521, 3.759, 5.305], [5.25, 2.681, 10.274], [6.173, 4.064, 2.089], [5.361, 5.81, 6.41], [1.439, 5.688, 1.026], [5.982, 1.471, 1.652], [2.816, 6.486, 6.878], [7.274, 6.305, 8.868], [0.835, 9.722, 0.729], [9.075, 1.313, 3.719], [2.154, 6.129, 4.316], [6.37, 0.371, 4.563], [8.493, 0.566, 9.386], [8.994, 8.796, 10.388], [2.11, 10.189, 3.225], [1.844, 4.237, 6.118], [3.935, 4.047, 3.004], [6.215, 7.669, 0.389], [6.91, 10.152, 0.646], [0.398, 7.261, 9.515], [9.185, 9.944, 2.102], [7.507, 3.333, 6.813], [9.141, 5.825, 7.297], [0.442, 6.828, 6.207], [0.096, 10.281, 8.698], [0.447, 1.406, 10.362], [7.799, 6.381, 2.113], [8.7, 9.37, 5.291], [1.719, 9.717, 6.024], [5.18, 9.11, 6.394], [9.687, 4.5, 2.233], [9.902, 0.887, 6.55], [4.748, 8.739, 8.755], [1.715, 1.716, 7.998], [4.645, 2.81, 7.641], [0.995, 1.875, 4.769], [7.043, 9.123, 8.168], [1.429, 3.847, 3.062], [8.55, 1.459, 1.055], [6.712, 0.474, 7.143], [7.623, 3.32, 9.927], [2.908, 7.298, 10.186], [4.033, 5.094, 0.579]], "Si": [[3.273, 9.164, 2.726], [8.052, 3.775, 5.318], [9.377, 6.076, 2.5], [1.159, 0.635, 9.1], [1.692, 5.909, 5.817], [5.6, 10.093, 7.876], [3.449, 5.768, 9.969]], "Zr": [[2.866, 5.725, 2.529], [7.963, 8.363, 1.397], [7.511, 0.517, 2.707], [9.189, 7.207, 9.084], [9.756, 10.746, 0.253], [5.792, 1.93, 5.907], [8.503, 4.258, 8.419], [1.069, 7.668, 0.592], [3.522, 10.209, 5.527], [0.254, 2.496, 6.615], [3.942, 4.697, 7.166], [8.795, 10.33, 7.653], [10.448, 2.868, 3.225], [5.757, 4.951, 3.897], [3.9, 1.649, 9.092], [5.199, 9.266, 10.713], [2.823, 2.857, 4.247]]}}, "run_times": ["melt and quench on the learned potential PET-MAD-S 1.6 (with VASP's single points, to correct its pressure), 6 runs (98 to 103 atoms): 5,710 to 9,492 s each on 4 vCPUs (AMD EPYC).", "r²SCAN+rVV10 relaxation in VASP, 6 runs (98 to 103 atoms): 299 to 1,756 s each on 16 vCPUs (AMD EPYC, Intel Xeon).", "r²SCAN response to a field in VASP, 4 runs (98 to 101 atoms): 2,579 to 4,920 s each on 16 vCPUs (AMD EPYC).", "r²SCAN+rVV10 force constants in VASP, 4 runs (98 to 101 atoms): 717 to 1,336 s each on 16 vCPUs (AMD EPYC, Intel Xeon).", "r²SCAN+rVV10 elastic constants in VASP, 6 runs (98 to 103 atoms): 1,026 to 1,840 s each on 16 vCPUs (AMD EPYC).", "HSE06 levels in VASP, 4 runs (98 to 101 atoms): 197 to 448 s each on 16 vCPUs (AMD EPYC, Intel Xeon).", "r²SCAN optical spectrum in VASP, 4 runs (98 to 101 atoms): 512 to 1,017 s each on 16 vCPUs (AMD EPYC, Intel Xeon)."]}